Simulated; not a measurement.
{"formula": "CdPt(PO4)2", "space_group": "C2/m", "property": "Bader charges", "method": {"name": "r²SCAN, with Bader's analysis of the density", "program": "our DFT code", "known_error": "In our tests on over 100 crystals, our DFT code's and VASP's mean charges of an element differed by 0.01 e in the median, and by about 0.3 e at most, in perchlorates, where our DFT code's match a calculation with all the electrons."}, "notes": ["Sites are numbered by element in the order of the structure's list, and are given only where an element's atoms differ by 0.05 e or more.", "A Bader charge is not an oxidation state: in a salt it's usually smaller, and in an alloy it also counts how the atoms share the space.", "Our own script averages the atoms' charges, and gives any maximum of the density on a bond between two like atoms of a non-metal or metalloid to those atoms.", "The values leave out spin–orbit coupling.", "The remaining notes are on the crystal's structure and ground state.", "The gap of an oxide of Zn, Cd, In or tetravalent Sn in r²SCAN is often half the real one."], "values": {"mean_charges_e": {"Cd": 1.48, "Pt": 1.81, "P": 3.86, "O": -1.38}, "charges_of_unlike_sites_e": {"O1": -1.36, "O2": -1.49, "O3": -1.33}, "mean_basin_volumes_Å3": {"Cd": 14.7, "Pt": 12.0, "P": 2.9, "O": 13.7}}, "structure": {"cell": {"a": 7.884, "b": 5.222, "c": 6.93, "beta": 90.15}, "sites": [["Cd", "2a", 0, 0, 0], ["Pt", "2c", 0, 0, 0.5], ["P", "4i", 0.3549, 0, 0.2778], ["O", "4i", 0.2491, 0, 0.462], ["O", "4i", 0.2698, 0, 0.0848], ["O", "8j", 0.0266, 0.2561, 0.7153]], "relaxed_in": "r²SCAN", "starting_structure": "a calculated one, made by putting other elements into a structure from the Materials Project or the Crystallography Open Database and relaxing it with the learned potential PET-OMat"}, "ground_state": {"method": "r²SCAN", "program": "our DFT code", "energy_above_hull_meV_per_atom": 11, "magnetic_order": "none"}, "run_times": {"this_property": ["Our DFT code, r²SCAN single point with Bader charges (12 atoms, 288 k-points): 26 s on 4 vCPUs (Intel Xeon)."]}}